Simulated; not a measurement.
{"formula": "CaIrSn", "space_group": "Pnma", "property": "optical response and colour of a metal", "method": {"name": "r²SCAN", "program": "dft", "known_error": "In our tests on 21 metals, its reflectance near 633 nm missed the measured one by 4 percentage points in the median, but by 19 to 28 in copper, TiN and AuAl₂, and in an earlier test by 38 in VN."}, "notes": ["The spectrum is that of independent particles, without local fields or spin–orbit coupling. The free electrons' damping isn't calculated, but taken as 0.1 eV. The transitions between bands are smeared by 0.1 eV, and their lifetimes, which would smooth peaks and dips, are left out.", "A reflectance is a flat surface's at normal incidence, and the colour is that of its mirror reflection in daylight. They and ε are means over polarisations. The film is free-standing and has that mean ε, and the sunlight is AM1.5G. The sphere is far smaller than the wavelength, and a value for a range is a mean over photon energy. The dip is the lowest clear local minimum from 390 to 750 nm, and its place is only rough.", "The lowest plasmon is taken as the first energy at which ε₁ rises through zero with an ε₂ under 2, or under 5 if that zero is sharp. The strongest peak of energy loss can lie far higher. Over 8 eV ε₁ often grazes zero, so the plasmon can be many eV wide, and another zero could have counted. Its energy hasn't been tested against measurement."], "structure": {"cell": {"a": 7.299, "b": 4.503, "c": 7.937}, "sites": [["Ca", "4c", 0.0198, 0.25, 0.1807], ["Ir", "4c", 0.288, 0.25, 0.8905], ["Sn", "4c", 0.1607, 0.25, 0.5735]], "relaxed_in": "r²SCAN", "starting_structure": "a calculated one from the Open Quantum Materials Database"}, "values": {"unscreened_plasma_energy_of_free_electrons_eV": 4.0, "least_unscreened_plasma_energy_over_polarisations_eV": 3.34, "polarisation_of_plasmon_and_onset": "along b", "lowest_plasmon_eV": 13.34, "interband_onset_eV": null, "reflectance_percent": {"450 nm": 42, "550 nm": 58, "633 nm": 60, "650 nm": 59}, "permittivity_at_633_nm": {"ε1": -6.3, "ε2": 19}, "dip_in_reflectance": {"wavelength_nm": 420, "reflectance_percent": 40}, "interband_ε2": {"0.5 eV": 67, "0.75 eV": 45, "1 eV": 25, "1.25 eV": 17, "1.5 eV": 18, "2 eV": 17, "3 eV": 9.2, "5 eV": 6.8}, "plasmonic_quality_−ε1/ε2_at_633_nm": 0.34, "colour_CIELAB": {"L*": 80, "a*": -3, "b*": 14, "C*": 14}, "sunlight_absorbed_by_an_opaque_piece_percent": 41, "daylight_through_a_10_nm_film_percent": 32, "width_of_hyperbolic_range_eV": 0.0, "absorption_of_a_small_sphere_in_water_um2_per_um3": {"400 to 700 nm": 24, "700 to 1350 nm": 6.8}, "mean_interband_ε2_from_800_to_2500_nm": 31}, "ground_state": {"method": "r²SCAN", "program": "dft", "energy_above_hull_meV_per_atom": 1, "magnetic_order": "none"}, "notes_on_the_results": {"notes": ["The free electrons' plasma energy is 4.00 eV (3.7 along a, 4.8 along b and 3.3 along c). The plasmon is given for light polarised along b, where the crystal conducts best. That polarisation's ε₁ first rises through zero at 3.92 eV, but with an ε₂ of 4.6 that is too damped to count as a plasmon. With such a loss a zero counts only if its width is under a fifth of its energy, and this one's width is 1.05 eV. The lowest zero that is sharp, or has little loss, is the plasmon at 13.34 eV.", "Up to 8 eV, the mean ε₂ of the transitions between bands has local peaks of 10 at 3.2 eV and 7.2 at 4.8 eV. For light polarised along b, the ε₂ of the transitions between bands is already over 1 at 0.3 eV, the lowest energy that is looked at, so no onset is given. A clear window, in which it stays under 1 just above the plasmon, is looked for only where the plasmon lies under 5 eV.", "At 633 nm, depending on the polarisation, it reflects 57% along a, 63% along b and 59% along c, a contrast of 6 points.", "Between 0.5 and 5 eV, a small sphere of it in water absorbs with its most prominent peak at 3.81 eV, where its cross-section for each volume is 64 μm² per μm³ and ε is −2.7 + 5.6i for the polarisation that absorbs most. The sphere's plasmon needs ε₁ near −3.5 and a small ε₂.", "From 4.83 eV to 6.82 eV, ε₁ is negative for one polarisation and positive for another, and that is the widest of several such stretches. But to count as hyperbolic it has to be larger in size than ε₂ in both, and no such range is 0.05 eV wide. Within that stretch it comes nearest at 6.38 eV, where ε is 0.18 + 5.6i along a, 1.2 + 5.3i along b and −0.98 + 4.3i along c."]}, "run_times": {"this_property": ["r²SCAN single point with independent-particle optics (12 atoms, 224 k-points, 112-point k-mesh for the optics, 199 bands, k·p interpolation between the k-points): 2.5 min on 4 vCPUs (AMD EPYC)."]}}